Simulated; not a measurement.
{"formula": "Sc2Hf3Si4", "space_group": "P2_1/c", "property": "orbital make-up of the electronic states", "method": {"name": "r²SCAN, with Löwdin's projections of the states", "program": "our DFT code", "known_error": "In our tests on 61 crystals, our DFT code and VASP agreed within 0.05 eV on a centre and 1 point on a share nine times in ten, but another choice of orbitals often changes a share by 10 to 60% of itself, and typically moves a centre by 0.1 eV, or by 0.3 for an early metal's d and 0.7 for a metal's p."}, "notes": ["Our DFT code projects the states on free atoms' orbitals, made orthogonal by Löwdin's method, and our own script averages over energy, so counts and shares are approximate.", "A shell's centre is the mean energy of the middle 80% of its filled states, over all its element's atoms, and its marks are the means around their 10% and 90% points. Its count includes its share of the bonds, so a formally empty shell has one too.", "Energies are from the Fermi level, and states are counted down to −17 eV. A shell may have gaps between its marks, so its centre is a mean and needn't be a level. Weight in a distant band can pull a mark far out, and the centre too.", "Densities of states are of both spins, and are converged to about 5%, except beside narrow peaks and in dips. Those at the Fermi level are averaged over about 0.1 eV, so beside a steep edge they take in its tail.", "The rest of the states lies in shells that aren't named, such as most elements' outer s, or in no orbital, as between the atoms. Most metals' empty p shells aren't projected on, so their neighbours' counts and shares take in part of that weight.", "The d shell of Sc is wide enough to take in part of the neighbours' states, so its weight in the filled states and at the Fermi level can be too high.", "These states are calculated without spin–orbit coupling, which would split Hf 5d."], "structure": {"cell": {"a": 7.1, "b": 7.111, "c": 6.877, "beta": 108.16}, "sites": [["Sc", "4e", 0.3083, 0.1731, 0.4271], ["Hf", "2a", 0, 0, 0], ["Hf", "4e", 0.2501, 0.6826, 0.2519], ["Si", "4e", 0.0151, 0.1246, 0.6292], ["Si", "4e", 0.4188, 0.5261, 0.6344]], "relaxed_in": "r²SCAN", "starting_structure": "a calculated one from the Alexandria database"}, "values": {"filled_shells": {"Sc 3d": {"electrons_per_atom": 1.9, "centre_eV": -1.68, "lower_mark_eV": -5.5, "upper_mark_eV": -0.2}, "Hf 5d": {"electrons_per_atom": 3.3, "centre_eV": -2.19, "lower_mark_eV": -6.4, "upper_mark_eV": -0.3}, "Si 3p": {"electrons_per_atom": 3.1, "centre_eV": -2.95, "lower_mark_eV": -5.9, "upper_mark_eV": -1.2}}, "states_at_the_fermi_level_per_eV_per_atom": 0.59, "mean_states_per_eV_per_atom_in_ranges_from_the_fermi_level": {"−1.5 to 0 eV": 0.57, "−0.3 to 0 eV": 0.69, "0 to 0.3 eV": 0.57, "0 to 1.5 eV": 0.39}, "shares_at_the_fermi_level_percent": {"Hf 5d": 53, "Sc 3d": 30, "Si 3p": 8, "the rest": 8}, "states_at_the_fermi_level_per_eV_per_atom_of_its_element": {"Sc 3d": 0.81, "Hf 5d": 0.95, "Si 3p": 0.11}}, "ground_state": {"method": "r²SCAN", "program": "our DFT code", "energy_above_hull_meV_per_atom": 16, "magnetic_order": "none"}, "notes_on_the_results": {"notes": ["Within 1.5 eV of the Fermi level the density of states, per eV and atom and averaged over about 0.1 eV, is highest (0.80) at −0.75 eV. It stays above half of that from −0.93 to +0.58 eV. Within 1.5 eV of the Fermi level it is lowest (0.18) at −1.05 eV."]}, "run_times": {"this_property": ["Our DFT code, r²SCAN single point with density of states (18 atoms, 180 k-points, 10×10×10 k-mesh for the density of states): 88 s on 16 vCPUs (AMD EPYC)."]}}